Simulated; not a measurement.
{"formula": "PdSe2", "space_group": "Pbcn", "property": "optical response and colour of a metal", "method": {"name": "r²SCAN", "program": "dft", "known_error": "In our tests on 21 metals, its reflectance near 633 nm missed the measured one by 4 percentage points in the median, but by 19 to 28 in copper, TiN and AuAl₂, and in an earlier test by 38 in VN."}, "notes": ["The spectrum is that of independent particles, without local fields or spin–orbit coupling. The free electrons' damping isn't calculated, but taken as 0.1 eV. The transitions between bands are smeared by 0.1 eV, and their lifetimes, which would smooth peaks and dips, are left out.", "A reflectance is a flat surface's at normal incidence, and the colour is that of its mirror reflection in daylight. They and ε are means over polarisations. The film is free-standing and has that mean ε, and the sunlight is AM1.5G. The sphere is far smaller than the wavelength, and a value for a range is a mean over photon energy.", "The lowest plasmon is taken as the first energy at which ε₁ rises through zero with an ε₂ under 2, or under 5 if that zero is sharp. The strongest peak of energy loss can lie far higher. Over 8 eV ε₁ often grazes zero, so the plasmon can be many eV wide, and another zero could have counted. Its energy hasn't been tested against measurement."], "caution": "The crystal's structure or ground state is in some doubt; see the notes after the results.", "structure": {"cell": {"a": 5.007, "b": 7.26, "c": 6.86}, "sites": [["Pd", "4c", 0, 0.143, 0.25], ["Se", "8d", 0.199, 0.4087, 0.049]], "relaxed_in": "r²SCAN", "starting_structure": "a calculated one from the Open Quantum Materials Database"}, "values": {"unscreened_plasma_energy_of_free_electrons_eV": 2.63, "least_unscreened_plasma_energy_over_polarisations_eV": 2.52, "polarisation_of_plasmon_and_onset": "none, as they are those of the mean ε", "lowest_plasmon_eV": 19.31, "interband_onset_eV": null, "reflectance_percent": {"450 nm": 41, "550 nm": 51, "633 nm": 54, "650 nm": 53}, "permittivity_at_633_nm": {"ε1": -3.4, "ε2": 14}, "interband_ε2": {"0.5 eV": 81, "0.75 eV": 52, "1 eV": 44, "1.25 eV": 25, "1.5 eV": 19, "2 eV": 14, "3 eV": 8.4, "5 eV": 4.9}, "plasmonic_quality_−ε1/ε2_at_633_nm": 0.25, "colour_CIELAB": {"L*": 76, "a*": 0, "b*": 10, "C*": 10}, "sunlight_absorbed_by_an_opaque_piece_percent": 42, "daylight_through_a_10_nm_film_percent": 36, "width_of_hyperbolic_range_eV": 0.0, "absorption_of_a_small_sphere_in_water_um2_per_um3": {"400 to 700 nm": 25, "700 to 1350 nm": 6.3}, "mean_interband_ε2_from_800_to_2500_nm": 41}, "ground_state": {"method": "r²SCAN", "program": "dft", "energy_above_hull_meV_per_atom": 110, "magnetic_order": "none"}, "notes_on_the_results": {"notes": ["The free electrons' plasma energy is 2.63 eV (2.5 along a, 2.7 along b and 2.6 along c). The mean ε₁ first rises through zero at 3.11 eV, but with an ε₂ of 7.9 that is too damped to count as a plasmon. The lowest zero that is sharp, or has little loss, is the plasmon at 19.31 eV. By axis, the lowest plasmons are: none under 8 eV (a zero at 0.27 eV is too damped) along a, none under 8 eV (a zero at 3.11 eV is too damped) along b and 5.07 eV (a zero at 2.55 eV is too damped) along c.", "The mean ε₂ of the transitions between bands is already over 1 at 0.3 eV, the lowest energy that is looked at, so no onset is given. A clear window, in which it stays under 1 just above the plasmon, is looked for only where the plasmon lies under 5 eV.", "At 633 nm, depending on the polarisation, it reflects 57% along a, 48% along b and 55% along c, a contrast of 9 points.", "The absorption of a small sphere of it in water has no strong, clear peak between 0.5 and 5 eV, but rises to 79 μm² per μm³ by 5 eV. The sphere's plasmon needs ε₁ near −3.5 and a small ε₂.", "From 3.16 eV to 4.15 eV, ε₁ is negative for one polarisation and positive for another, and that is the widest of several such stretches. But to count as hyperbolic it has to be larger in size than ε₂ in both, and no such range is 0.05 eV wide. Within that stretch it comes nearest at 3.84 eV, where ε is 2.3 + 9.9i along a, 1.2 + 7.8i along b and −0.54 + 6.8i along c.", "The remaining notes are on the crystal's structure and ground state.", "The crystal lies 110 meV per atom above another structure of this formula, a measured one (COD 1539273) in space group Pbca."]}, "run_times": {"this_property": ["r²SCAN single point with independent-particle optics (12 atoms, 250 k-points, 193 bands, k·p interpolation between the k-points): 1.9 min on 4 vCPUs (AMD EPYC)."]}}